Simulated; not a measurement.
{"formula": "BaAu3Sb", "space_group": "Cmcm", "property": "plasma frequency and Fermi velocity", "method": {"name": "r²SCAN+rVV10", "program": "The DFT code and BoltzTraP2 26.3.1", "known_error": "In our tests on 28 metals, its plasma frequencies missed the measured ones by 13% in the median and were mostly too high, most of all in the magnets Fe and FeSn, at 1.7 and 2.6 times the measured."}, "notes": ["BoltzTraP2 interpolated the bands from 978 irreducible k-points. The sums over the Fermi surface are at 300 K, without spin–orbit coupling. The plasma frequency is Drude's, unscreened. All electrons are taken to have one mean free path λ, which isn't calculated. Correlations that make electrons heavier are left out."], "values": {"plasma_frequency_eV": 2.27, "rms_fermi_velocity_1e5_m_per_s": 4.12, "resistivity_times_mean_free_path_1e-16_ohm_m2": 42.4, "lowest_plasma_frequency_eV": 2.18, "highest_plasma_frequency_eV": 2.37, "resistivity_times_mean_free_path_along_best_axis_1e-16_ohm_m2": 40.1, "resistivity_times_mean_free_path_along_worst_axis_1e-16_ohm_m2": 44.7}, "structure": {"cell": {"a": 6.661, "b": 10.768, "c": 6.988}, "sites": [["Ba", "4c", 0, 0.2467, 0.25], ["Au", "4c", 0, 0.6566, 0.25], ["Au", "8e", 0.2912, 0, 0], ["Sb", "4c", 0, 0.9005, 0.25]], "relaxed_in": "r²SCAN+rVV10", "starting_structure": "a calculated one from the Alexandria database"}, "ground_state": {"method": "r²SCAN+rVV10", "program": "dft", "energy_above_hull_meV_per_atom": 43, "magnetic_order": "none"}, "notes_on_the_results": {"notes": ["The plasma frequency is 2.37 eV along b, 2.27 along a and 2.18 along c, with a root mean square of 2.27. On their own k-mesh, these sums have 0.29 states per eV and atom at the Fermi level.", "The resistivity times λ is 40.1 × 10⁻¹⁶ Ω m² along a, 42.6 along c and 44.7 along b, with a harmonic mean of 42.4."]}, "run_times": {"this_property": ["r²SCAN+rVV10 single point with band energies, 7 runs (10 atoms, 180 k-points): from 13 s (bands at 60 k-points) to 38 s (bands at 320 k-points) on 16 vCPUs, summing to 3.4 min.", "BoltzTraP2, band interpolation and Boltzmann transport, 4 runs (10 atoms, 5 bands): from 3 s (60 irreducible k-points) to 7 s (978 irreducible k-points) on 4 vCPUs (AMD EPYC), summing to 18 s.", "Together these used 56 vCPU-minutes."]}}